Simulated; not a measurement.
{"formula": "BaSr2MgSi2O8", "space_group": "P-3m1", "property": "shifts of the vibrations at Γ with pressure", "method": {"name": "harmonic modes at Γ, from force constants by perturbation theory in r²SCAN, in cells with 2% less and more volume, with the shape and atoms relaxed", "program": "The DFT code, with our own scripts for the modes and their slopes", "known_error": "In our tests on 14 insulators without moments, half of 62 measured slopes, all under 10 cm⁻¹ per GPa, were met within 0.4, and nine in ten within 1.1."}, "notes": ["A Grüneisen parameter is −d ln ν/d ln V, and a slope is that times the frequency over the bulk modulus, both at zero pressure and 0 K.", "In our tests, two codes' Grüneisen parameters differed by up to 0.15 for lines above 170 cm⁻¹, and mostly by up to 0.4 for those from 90 to 150, and none under 90 was compared. For a line near 90 cm⁻¹ that pressure softens fast, they were −5.9 and −4.4.", "Polar modes are taken at their transverse frequencies.", "The remaining notes are on the crystal's structure and ground state.", "The gap in r²SCAN is typically 20 to 30% too narrow, by our tests."], "values": {"highest_mode_slope_cm-1_per_GPa": 5.7, "highest_mode_gruneisen_parameter": 0.62, "least_gruneisen_parameter_of_modes_from_50_cm-1": 0.36, "modes": [{"frequency_cm-1": 73, "symmetry": "Eu", "allowed_in": "infrared", "gruneisen_parameter": 4.0, "slope_cm-1_per_GPa": 2.6, "kinetic_energy_and_motion": "Ba 62%, O 27%"}, {"frequency_cm-1": 86, "symmetry": "A2g", "allowed_in": "neither Raman nor infrared", "gruneisen_parameter": 4.9, "slope_cm-1_per_GPa": 3.8, "kinetic_energy_and_motion": "O 100%; turns SiO₄ groups"}, {"frequency_cm-1": 117, "symmetry": "Eg", "allowed_in": "Raman", "gruneisen_parameter": 2.5, "slope_cm-1_per_GPa": 2.6, "kinetic_energy_and_motion": "Sr 78%, O 17%"}, {"frequency_cm-1": 139, "symmetry": "Eu", "allowed_in": "infrared", "gruneisen_parameter": 2.2, "slope_cm-1_per_GPa": 2.7, "kinetic_energy_and_motion": "Sr 54%, O 36%"}, {"frequency_cm-1": 142, "symmetry": "A2u", "allowed_in": "infrared", "gruneisen_parameter": 2.4, "slope_cm-1_per_GPa": 3.1, "kinetic_energy_and_motion": "Ba 66%, Sr 26%"}, {"frequency_cm-1": 142, "symmetry": "A1g", "allowed_in": "Raman", "gruneisen_parameter": 1.6, "slope_cm-1_per_GPa": 2.0, "kinetic_energy_and_motion": "Sr 92%"}, {"frequency_cm-1": 151, "symmetry": "Eg", "allowed_in": "Raman", "gruneisen_parameter": 3.3, "slope_cm-1_per_GPa": 4.5, "kinetic_energy_and_motion": "O 73%, Sr 20%"}, {"frequency_cm-1": 169, "symmetry": "A1u", "allowed_in": "neither Raman nor infrared", "gruneisen_parameter": 1.7, "slope_cm-1_per_GPa": 2.6, "kinetic_energy_and_motion": "O 100%; turns SiO₄ groups"}, {"frequency_cm-1": 176, "symmetry": "Eu", "allowed_in": "infrared", "gruneisen_parameter": 2.39, "slope_cm-1_per_GPa": 3.8, "kinetic_energy_and_motion": "O 79%; turns SiO₄ groups"}, {"frequency_cm-1": 209, "symmetry": "A2u", "allowed_in": "infrared", "gruneisen_parameter": 2.45, "slope_cm-1_per_GPa": 4.7, "kinetic_energy_and_motion": "O 39%, Sr 37%"}, {"frequency_cm-1": 213, "symmetry": "Eg", "allowed_in": "Raman", "gruneisen_parameter": 1.41, "slope_cm-1_per_GPa": 2.7, "kinetic_energy_and_motion": "O 83%, Si 16%; shifts SiO₄ groups"}, {"frequency_cm-1": 289, "symmetry": "A1g", "allowed_in": "Raman", "gruneisen_parameter": 1.78, "slope_cm-1_per_GPa": 4.7, "kinetic_energy_and_motion": "O 65%, Si 30%; shifts SiO₄ groups"}, {"frequency_cm-1": 333, "symmetry": "Eu", "allowed_in": "infrared", "gruneisen_parameter": 1.11, "slope_cm-1_per_GPa": 3.3, "kinetic_energy_and_motion": "Mg 54%, O 45%"}, {"frequency_cm-1": 361, "symmetry": "A2u", "allowed_in": "infrared", "gruneisen_parameter": 1.78, "slope_cm-1_per_GPa": 5.9, "kinetic_energy_and_motion": "Mg 84%; stretches Mg–O"}, {"frequency_cm-1": 367, "symmetry": "Eu", "allowed_in": "infrared", "gruneisen_parameter": 1.17, "slope_cm-1_per_GPa": 3.9, "kinetic_energy_and_motion": "O 70%, Mg 29%; bends SiO₄ groups"}, {"frequency_cm-1": 386, "symmetry": "Eg", "allowed_in": "Raman", "gruneisen_parameter": 0.66, "slope_cm-1_per_GPa": 2.3, "kinetic_energy_and_motion": "O 98%; bends SiO₄ groups"}, {"frequency_cm-1": 504, "symmetry": "Eu", "allowed_in": "infrared", "gruneisen_parameter": 0.54, "slope_cm-1_per_GPa": 2.5, "kinetic_energy_and_motion": "O 58%, Si 36%; bends SiO₄ groups"}, {"frequency_cm-1": 507, "symmetry": "Eg", "allowed_in": "Raman", "gruneisen_parameter": 0.36, "slope_cm-1_per_GPa": 1.7, "kinetic_energy_and_motion": "O 71%, Si 29%; bends SiO₄ groups"}, {"frequency_cm-1": 509, "symmetry": "A2u", "allowed_in": "infrared", "gruneisen_parameter": 0.47, "slope_cm-1_per_GPa": 2.2, "kinetic_energy_and_motion": "O 66%, Si 33%; bends SiO₄ groups"}, {"frequency_cm-1": 554, "symmetry": "A1g", "allowed_in": "Raman", "gruneisen_parameter": 0.6, "slope_cm-1_per_GPa": 3.0, "kinetic_energy_and_motion": "O 79%, Si 19%; bends SiO₄ groups"}, {"frequency_cm-1": 866, "symmetry": "Eg", "allowed_in": "Raman", "gruneisen_parameter": 0.77, "slope_cm-1_per_GPa": 6.0, "kinetic_energy_and_motion": "O 58%, Si 42%; stretches Si–O antisymmetrically"}, {"frequency_cm-1": 874, "symmetry": "A2u", "allowed_in": "infrared", "gruneisen_parameter": 0.79, "slope_cm-1_per_GPa": 6.3, "kinetic_energy_and_motion": "O 98%; stretches Si–O symmetrically"}, {"frequency_cm-1": 884, "symmetry": "A1g", "allowed_in": "Raman", "gruneisen_parameter": 0.7, "slope_cm-1_per_GPa": 5.6, "kinetic_energy_and_motion": "O 100%; stretches Si–O symmetrically"}, {"frequency_cm-1": 887, "symmetry": "Eu", "allowed_in": "infrared", "gruneisen_parameter": 0.74, "slope_cm-1_per_GPa": 6.0, "kinetic_energy_and_motion": "O 60%, Si 40%; stretches Si–O antisymmetrically"}, {"frequency_cm-1": 999, "symmetry": "A2u", "allowed_in": "infrared", "gruneisen_parameter": 0.61, "slope_cm-1_per_GPa": 5.6, "kinetic_energy_and_motion": "O 59%, Si 41%; stretches Si–O antisymmetrically"}, {"frequency_cm-1": 1013, "symmetry": "A1g", "allowed_in": "Raman", "gruneisen_parameter": 0.62, "slope_cm-1_per_GPa": 5.7, "kinetic_energy_and_motion": "O 54%, Si 46%; stretches Si–O antisymmetrically"}], "bulk_modulus_GPa": 110, "percent_change_of_axes_for_1_percent_of_volume": {"a": 0.36, "c": 0.28}}, "structure": {"cell": {"a": 5.495, "c": 7.02}, "sites": [["Ba", "1a", 0, 0, 0], ["Sr", "2d", "1/3", "2/3", 0.3381], ["Mg", "1b", 0, 0, 0.5], ["Si", "2d", "1/3", "2/3", 0.7706], ["O", "2d", "1/3", "2/3", 0.9988], ["O", "6i", 0.1751, 0.8249, 0.6771]], "relaxed_in": "r²SCAN", "starting_structure": "a calculated one from the Materials Project"}, "ground_state": {"method": "r²SCAN", "program": "dft", "energy_above_hull_meV_per_atom": 0, "magnetic_order": "none"}, "notes_on_the_results": {"notes": ["A separate calculation of its harmonic spectrum, by frozen waves, found no imaginary mode at its own wavevectors."]}, "run_times": {"this_property": ["r²SCAN relaxation in a fixed cell, 5 runs (14 atoms, 288 k-points): from 9 s (2 steps) to 18 s (5 steps) on 16 vCPUs (AMD EPYC), summing to 61 s.", "r²SCAN DFPT Γ-point phonons with their ground state, 3 runs (14 atoms, 72 k-points): 19 to 22 s each on 16 vCPUs (AMD EPYC), summing to 61 s.", "Together these used 33 vCPU-minutes."]}}